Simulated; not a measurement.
{"formula": "VAu6In", "space_group": "P4/mmm", "property": "magnetocrystalline anisotropy and orbital moments", "method": {"name": "r²SCAN with spin–orbit coupling, in the projected form, by second variation, summed by tetrahedra", "program": "dft", "known_error": "On 20 ferromagnetic metals in our tests, given their measured structures and orders, it had the measured easy direction for 16 and the anisotropy constant within a factor of two for 10, but another order can reverse its sign. r²SCAN has no unique form for spins that can tilt. On 60 random magnets with small cells, in the DFT code but with smearing, older PAW data and coarser k-meshes, the spin–orbit part in its multicollinear form, which we trust less, differed from the projected form's by a median of 21%, and had the other sign for 6. In the projected form, second variation came within 10% of self-consistent runs for 56 of the 58 of those that had both."}, "notes": ["In the calculated order, spins are opposed in all of the V–V pairs at 4.16 Å and in none at 5.89 Å. The real crystal's pattern can be another.", "With so heavy an element, second variation can be a third off a self-consistent result.", "The anisotropy is for 0 K, and includes the dipolar energy. We haven't tested the orbital moments against measurements.", "The remaining notes are on the crystal's structure and ground state.", "r²SCAN can give a metal moments that are too large, or that the real one lacks, and can choose the wrong order."], "structure": {"cell": {"a": 4.163, "c": 8.213}, "sites": [["V", "1a", 0, 0, 0], ["Au", "1c", 0.5, 0.5, 0], ["Au", "1d", 0.5, 0.5, 0.5], ["Au", "4i", 0, 0.5, 0.2403], ["In", "1b", 0, 0, 0.5]], "relaxed_in": "r²SCAN", "starting_structure": "a calculated one from the Alexandria database"}, "values": {"anisotropy_constant_MJ_per_m3": -0.54, "anisotropy_energy_meV_per_magnetic_atom": -0.48, "easy_plane_at_right_angles_to": "c", "direction_is_clear_of_the_k_point_error": true, "orbital_moments_μB": {"spins along c": {"V": 0.063, "In": 0.003}, "spins along a": {"V": 0.067, "In": -0.001}}}, "ground_state": {"method": "r²SCAN", "program": "dft", "energy_above_hull_meV_per_atom": 64, "magnetic_order": "antiferromagnetic"}, "notes_on_the_results": {"notes": ["Spin–orbit coupling is added to the collinear state by second variation. In r²SCAN the spin moments within atomic spheres are V ±2.65 μB.", "The spins lie in the plane at right angles to c. Along c they cost 0.48 meV per magnetic atom more, so K = −0.54 MJ/m³, to within about 0.17 from the k-points and how they are summed.", "In meV per magnetic atom, the energy along a less that along c is made of −0.80 from spin–orbit coupling in second variation with smearing, +0.31 from removing the smearing and +0.01 from the dipolar fields between the atoms (without a sample's shape). Half the change in each element's spin–orbit energy is V +0.02, Au −0.80, In +0.17. That splits what two elements cause together equally between them, and would add up to the first part if second order were exact.", "Orbital moments are means over a site's atoms, projected on orthogonalised (Löwdin) atomic orbitals, in second variation, and positive where parallel to the atom's spin.", "The dipolar part is summed over the spin density of the run without spin–orbit coupling. It leaves out each atom's field on itself, taking an atom to be all the points that lie nearest to it.", "In its projected form, r²SCAN sees the spin density only along the direction that is being tested, so a tilt of the spins away from that direction has no exchange field.", "The finest k-mesh has 6,615 points. The directions' energies are summed on it by tetrahedra, which have no smearing but converge more slowly with the k-mesh. The density, the spin and orbital moments and the elements' shares have a Gaussian smearing of 0.1 eV. The PAW data and the cutoff, of 462 eV, are the defaults of the DFT code."]}, "run_times": {"this_property": ["r²SCAN single point (16 atoms, 245 k-points, spin-polarised): 25 s on 8 vCPUs (Intel Xeon).", "NumPy and SciPy, dipolar sum over the spin density: 5 s on 8 vCPUs (Intel Xeon).", "r²SCAN single point with force-theorem magnetic anisotropy, continued from the converged state, 2 runs (16 atoms, 245 k-points, spin-polarised): 4.2 min (1,960-point k-mesh for the non-self-consistent bands) and 10 min (6,615-point k-mesh for the non-self-consistent bands) on 8 vCPUs (Intel Xeon).", "Together these used 2.0 vCPU-hours."]}}